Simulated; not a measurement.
{"formula": "V3NiPt4", "space_group": "Pmmm", "property": "Bader charges", "method": {"name": "r²SCAN, with Bader's analysis of the density", "program": "our DFT code", "known_error": "In our tests on over 100 crystals, our DFT code's and VASP's mean charges of an element differed by 0.01 e in the median, and by about 0.3 e at most, in perchlorates, where our DFT code's match a calculation with all the electrons."}, "notes": ["Sites are numbered by element in the order of the structure's list, and are given only where an element's atoms differ by 0.05 e or more.", "A Bader charge is not an oxidation state: in a salt it's usually smaller, and in an alloy it also counts how the atoms share the space.", "Our own script averages the atoms' charges, and gives any maximum of the density on a bond between two like atoms of a non-metal or metalloid to those atoms.", "Electrons between the atoms, as in an electride, count as an atom's unless the density has a maximum there.", "The values leave out spin–orbit coupling.", "The remaining notes are on the crystal's structure and ground state.", "r²SCAN can give a metal moments that are too large, or that the real one lacks, and can choose the wrong order.", "r²SCAN's large moments on V made several metals' volumes over 5% too large in our tests."], "caution": "The crystal's structure or ground state is in some doubt; see the notes after the results.", "values": {"mean_charges_e": {"V": 1.21, "Ni": 0.09, "Pt": -0.93}, "charges_of_unlike_sites_e": {"V1": 1.15, "V2": 1.24, "Pt1": -1.11, "Pt2": -0.76, "Pt3": -0.92}, "mean_basin_volumes_Å3": {"V": 9.6, "Ni": 11.1, "Pt": 18.0}}, "structure": {"cell": {"a": 3.835, "b": 3.8, "c": 7.681}, "sites": [["V", "1a", 0, 0, 0], ["V", "2s", 0.5, 0, 0.2531], ["Ni", "1c", 0, 0, 0.5], ["Pt", "1f", 0.5, 0.5, 0], ["Pt", "1h", 0.5, 0.5, 0.5], ["Pt", "2r", 0, 0.5, 0.251]], "relaxed_in": "r²SCAN", "starting_structure": "a calculated one from the Alexandria database"}, "ground_state": {"method": "r²SCAN", "program": "our DFT code", "energy_above_hull_meV_per_atom": 55, "magnetic_order": "antiferromagnetic"}, "notes_on_the_results": {"notes": ["The remaining notes are on the crystal's structure and ground state.", "In its magnetic order, a distortion shifts atoms by up to 0.03 Å, which is averaged out in the structure that is given."]}, "run_times": {"this_property": ["Our DFT code, r²SCAN single point with Bader charges (16 atoms, 400 k-points, spin-polarised): 83 s on 16 vCPUs (AMD EPYC)."]}}